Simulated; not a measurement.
{"formula": "SrIn4", "space_group": "C2/m", "property": "optical response and colour of a metal", "method": {"name": "r²SCAN", "program": "dft", "known_error": "In our tests on 21 metals, its reflectance near 633 nm missed the measured one by 4 percentage points in the median, but by 19 to 28 in copper, TiN and AuAl₂, and in an earlier test by 38 in VN."}, "notes": ["The spectrum is that of independent particles, without local fields or spin–orbit coupling. The free electrons' damping isn't calculated, but taken as 0.1 eV. The transitions between bands are smeared by 0.1 eV, and their lifetimes, which would smooth peaks and dips, are left out.", "A reflectance is a flat surface's at normal incidence, and the colour is that of its mirror reflection in daylight. They and ε are means over polarisations. The film is free-standing and has that mean ε, and the sunlight is AM1.5G. The sphere is far smaller than the wavelength, and a value for a range is a mean over photon energy. The dip is the lowest clear local minimum from 390 to 750 nm, and its place is only rough.", "The lowest plasmon is taken as the first energy at which ε₁ rises through zero with an ε₂ under 2, or under 5 if that zero is sharp. The strongest peak of energy loss can lie far higher. Over 8 eV ε₁ often grazes zero, so the plasmon can be many eV wide, and another zero could have counted. Its energy hasn't been tested against measurement."], "values": {"unscreened_plasma_energy_of_free_electrons_eV": 3.89, "least_unscreened_plasma_energy_over_polarisations_eV": 2.76, "polarisation_of_plasmon_and_onset": "in the direction in which the crystal conducts best", "lowest_plasmon_eV": 11.06, "interband_onset_eV": null, "reflectance_percent": {"450 nm": 68, "550 nm": 62, "633 nm": 62, "650 nm": 63}, "permittivity_at_633_nm": {"ε1": -5.2, "ε2": 26}, "dip_in_reflectance": {"wavelength_nm": 550, "reflectance_percent": 62}, "interband_ε2": {"0.5 eV": 84, "0.75 eV": 53, "1 eV": 40, "1.25 eV": 35, "1.5 eV": 33, "2 eV": 25, "3 eV": 15, "5 eV": 2.7}, "plasmonic_quality_−ε1/ε2_at_633_nm": 0.2, "colour_CIELAB": {"L*": 83, "a*": 1, "b*": -4, "C*": 4}, "sunlight_absorbed_by_an_opaque_piece_percent": 33, "daylight_through_a_10_nm_film_percent": 16, "width_of_hyperbolic_range_eV": 0.0, "absorption_of_a_small_sphere_in_water_um2_per_um3": {"400 to 700 nm": 11, "700 to 1350 nm": 3.9}, "mean_interband_ε2_from_800_to_2500_nm": 45}, "structure": {"cell": {"a": 12.35, "b": 5.133, "c": 9.957, "beta": 115.39}, "sites": [["Sr", "4i", 0.1597, 0, 0.2144], ["In", "4i", 0.1478, 0, 0.562], ["In", "4i", 0.1648, 0, 0.8658], ["In", "4i", 0.4272, 0, 0.5917], ["In", "4i", 0.4307, 0, 0.0853]], "relaxed_in": "r²SCAN", "starting_structure": "a calculated one from the Materials Project"}, "ground_state": {"method": "r²SCAN", "program": "dft", "energy_above_hull_meV_per_atom": 0, "magnetic_order": "none"}, "notes_on_the_results": {"notes": ["The free electrons' plasma energy is 3.89 eV (4.5 along b, 4.2 at 3° from a and 2.8 nearly perpendicular to the ab plane). The plasmon is given for light polarised in the direction in which the crystal conducts best. With the transitions between bands, the lowest plasmon lies at 11.06 eV, where that polarisation's ε₁ rises through zero and ε₂, with the free electrons' part, is 0.22.", "For light polarised in the direction in which the crystal conducts best, the ε₂ of the transitions between bands is already over 1 at 0.3 eV, the lowest energy that is looked at, so no onset is given. A clear window, in which it stays under 1 just above the plasmon, is looked for only where the plasmon lies under 5 eV.", "At 633 nm, by axis, ε is −9.8 + 27i nearly perpendicular to the bc plane, −9.0 + 22i along b and 3.0 + 29i at 4° from c. Depending on the polarisation, the reflectance runs from 58 to 65%, a contrast of 7 points.", "The absorption of a small sphere of it in water has no strong, clear peak between 0.5 and 5 eV, but rises to 152 μm² per μm³ by 5 eV. The sphere's plasmon needs ε₁ near −3.5 and a small ε₂.", "From 0.45 eV to 2.24 eV, ε₁ is negative for one polarisation and positive for another. But to count as hyperbolic it has to be larger in size than ε₂ in both, and no such range is 0.05 eV wide. Within that stretch it comes nearest at 1.08 eV, where ε is −28 + 42i along b and 19 + 38i nearly perpendicular to the ab plane."]}, "run_times": {"this_property": ["r²SCAN single point with independent-particle optics (10 atoms, 240 k-points, 88 empty bands): 7.2 min on 16 vCPUs (AMD EPYC)."]}}